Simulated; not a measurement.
{"formula": "Mg2MnO4", "space_group": "Cmmm", "property": "dielectric response", "method": {"name": "r²SCAN+U (U = 1.7 eV on Mn) finite displacements for the vibrations and the Born charges, by forces and Berry phases, and HSE06 perturbation theory for the electronic permittivity, at 0 K, in its magnetic order", "program": "dft", "known_error": "In our tests of this method on magnetic insulators in which HSE06 gave a value, most of them with a U, the electronic permittivity was typically 5% from the measured one (12 crystals, whose mean errors reached 10%), and the static one typically 7% (15, many measured at room temperature, whose mean errors reached 21%)."}, "notes": ["Perturbation theory here doesn't take r²SCAN with spin, so the electronic permittivity is HSE06's, on the same structure.", "The indices and the reflectance, at normal incidence, hold well below the gap and above the vibrations, and the polarisability is by Clausius and Mossotti's relation. A single permittivity is a mean over directions, and the single index and the reflectance follow from the mean electronic permittivity. The principal indices are listed lowest first, and the birefringence is their spread.", "Tensors have x along a and y in the plane of a and b, and a Born tensor is that of the atom at its site's listed position, with a row for each direction of the field. An element's sites are numbered in the structure's order.", "The listed frequencies are harmonic, at Γ and transverse, with each degenerate set given once. Stability away from Γ wasn't calculated.", "The remaining notes are on the crystal's structure and ground state.", "In our tests on oxides, the gap in r²SCAN with a U missed measured ones by 0.5 eV on average, and was about as often too wide as too narrow.", "r²SCAN+U can choose the wrong magnetic order, or give one to a crystal that really has none."], "structure": {"cell": {"a": 5.943, "b": 8.339, "c": 2.906}, "sites": [["Mg", "4e", 0.25, 0.25, 0], ["Mn", "2c", 0.5, 0, 0.5], ["O", "4g", 0.289, 0, 0], ["O", "4j", 0, 0.2723, 0.5]], "relaxed_in": "r²SCAN+U (U = 1.7 eV on Mn)", "starting_structure": "a calculated one from the Alexandria database"}, "values": {"static_permittivity": 9.89, "electronic_permittivity": 3.97, "ionic_permittivity": 5.92, "refractive_index": 1.99, "principal_refractive_indices": [1.752, 1.92, 2.269], "birefringence": 0.517, "reflectance_below_the_gap": 0.11, "electronic_polarisability_Å3_per_formula_unit": 8.55, "static_permittivity_tensor": [[6.38, 0, 0], [0, 7.97, 0], [0, 0, 15.3]], "electronic_permittivity_tensor": [[3.07, 0, 0], [0, 3.69, 0], [0, 0, 5.15]], "born_charges_e": [{"site": "Mg", "mean": 1.96, "tensor": [[2.02, -0.83, 0], [-1.16, 1.94, 0], [0, 0, 1.92]]}, {"site": "Mn", "mean": 3.48, "tensor": [[1.54, 0, 0], [0, 3.04, 0], [0, 0, 5.84]]}, {"site": "O1", "mean": -1.91, "tensor": [[-1.33, 0, 0], [0, -1.17, 0], [0, 0, -3.23]]}, {"site": "O2", "mean": -1.79, "tensor": [[-1.46, 0, 0], [0, -2.29, 0], [0, 0, -1.62]]}], "infrared_active_frequencies_cm-1": [181, 267, 317, 364, 412, 441, 465, 477, 551, 604, 617], "permittivity_that_each_adds": [0.09, 0.02, 0.02, 0.37, 3.2, 1.15, 0.51, 0.17, 0.03, 0.13, 0.23], "other_optical_frequencies_cm-1": [275, 372, 406, 474, 515, 582, 624], "highest_polar_longitudinal_frequency_cm-1": 737}, "ground_state": {"method": "r²SCAN+U", "program": "dft", "energy_above_hull_meV_per_atom": 9, "magnetic_order": "antiferromagnetic"}, "notes_on_the_results": {"notes": ["Of the 5.92 that the ions add to the mean permittivity, 3.20 comes from the vibration at 412 cm⁻¹ (kinetic energy 67% O and 29% Mn), 1.15 from that at 441 cm⁻¹ (73% Mg and 27% O) and 0.51 from that at 465 cm⁻¹ (75% O and 24% Mg). The lowest vibration that adds 0.1 or more is at 364 cm⁻¹ (71% Mg and 25% O), and adds 0.37. The polar vibrations' mean frequency, weighted by what each adds and taken over inverse squares, is 425 cm⁻¹. That leaves out those under 267 cm⁻¹, which together add only 0.09.", "The lowest optical vibration's kinetic energy is 69% Mg and 22% Mn, and the highest one's 100% O.", "The structure's symmetry forbids piezoelectricity.", "For comparison, the crystal was relaxed again and calculated wholly in PBEsol, with a U of 3.9 eV on Mn. Its volume there is 0.7% larger. Its gap on the k-mesh is then 2.50 eV. That gives a mean electronic permittivity of 4.39 and a static one of 9.97, with the lowest vibration at 177 cm⁻¹. That relaxation, and any run in PBEsol with phonons or Berry phases, count in this record's times, but not in its values.", "The remaining notes are on the crystal's structure and ground state.", "The crystal lies 9 meV per atom above another structure of this formula, one built by analogy with a form of Mg₂TiO₄, in space group P4_122."]}, "run_times": {"this_property": ["r²SCAN+U finite-difference Γ-point phonons with their ground state (14 atoms, 60 k-points, spin-polarised): 40 s on 16 vCPUs (AMD EPYC).", "r²SCAN+U single point with Berry-phase polarisation, 8 runs (14 atoms, 96 k-points, spin-polarised): 16 to 34 s each on 4 vCPUs (AMD EPYC), summing to 3.7 min.", "r²SCAN+U single point with Berry-phase polarisation, 3 runs (14 atoms, 96 k-points, spin-polarised): 9 to 14 s each on 16 vCPUs (AMD EPYC), summing to 35 s.", "HSE06 single point (14 atoms, 16 k-points, spin-polarised): 12 s on 16 vCPUs (AMD EPYC).", "HSE06 DFPT permittivity and Born charges with their ground state (14 atoms, 16 k-points, further k-points of its own for the field's response, spin-polarised): 92 s on 16 vCPUs (AMD EPYC).", "PBEsol+U single point, 2 runs (14 atoms, spin-polarised): 7 s (60 k-points) and 15 s (270 k-points) on 4 vCPUs (AMD EPYC).", "PBEsol+U relaxation (14 atoms, 60 k-points, spin-polarised, 5 steps): 12 s on 4 vCPUs (AMD EPYC).", "PBEsol+U single point with band energies, 2 runs (14 atoms, 270 k-points, spin-polarised): 9 s (bands at 58 k-points) and 11 s (bands at 102 k-points) on 16 vCPUs (AMD EPYC).", "PBEsol+U single point with band energies, 2 runs (14 atoms, 270 k-points, spin-polarised): 16 s (bands at 11 k-points) and 18 s (bands at 21 k-points) on 4 vCPUs (AMD EPYC).", "PBEsol+U DFPT Γ-point phonons, permittivity and Born charges with their ground state (14 atoms, 120 k-points, further k-points of its own for the field's response, spin-polarised): 47 s on 16 vCPUs (AMD EPYC).", "Together these used 85 vCPU-minutes."]}}